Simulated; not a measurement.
{"formula": "RhPd5Sn2", "space_group": "Pbam", "property": "orbital make-up of the electronic states", "method": {"name": "r²SCAN, with Löwdin's projections of the states", "program": "our DFT code", "known_error": "In our tests on 61 crystals, our DFT code and VASP agreed within 0.05 eV on a centre and 1 point on a share nine times in ten, but another choice of orbitals often changes a share by 10 to 60% of itself, and typically moves a centre by 0.1 eV, or by 0.3 for an early metal's d and 0.7 for a metal's p."}, "notes": ["Our DFT code projects the states on free atoms' orbitals, made orthogonal by Löwdin's method, and our own script averages over energy, so counts and shares are approximate.", "A shell's centre is the mean energy of the middle 80% of its filled states, over all its element's atoms, and its marks are the means around their 10% and 90% points. Its count includes its share of the bonds, so a formally empty shell has one too.", "Energies are from the Fermi level, and states are counted down to −12 eV, or −17 for Sn 5s and Sn 5p. A shell may have gaps between its marks, so its centre is a mean and needn't be a level. Weight in a distant band can pull a mark far out, and the centre too.", "Densities of states are of both spins, and are converged to about 5%, except beside narrow peaks and in dips. Those at the Fermi level are averaged over about 0.1 eV, so beside a steep edge they take in its tail.", "The rest of the states lies in shells that aren't named, such as most elements' outer s, or in no orbital, as between the atoms. Most metals' empty p shells aren't projected on, so their neighbours' counts and shares take in part of that weight.", "These states are calculated without spin–orbit coupling, which would split Sn 5p."], "values": {"filled_shells": {"Rh 4d": {"electrons_per_atom": 8.4, "centre_eV": -1.96, "lower_mark_eV": -4.4, "upper_mark_eV": -0.4}, "Pd 4d": {"electrons_per_atom": 9.3, "centre_eV": -2.77, "lower_mark_eV": -4.6, "upper_mark_eV": -0.9}, "Sn 5s": {"electrons_per_atom": 1.4, "centre_eV": -7.55, "lower_mark_eV": -9.4, "upper_mark_eV": -0.8}, "Sn 5p": {"electrons_per_atom": 2.4, "centre_eV": -4.13, "lower_mark_eV": -5.8, "upper_mark_eV": -1.3}}, "states_at_the_fermi_level_per_eV_per_atom": 0.74, "mean_states_per_eV_per_atom_in_ranges_from_the_fermi_level": {"−1.5 to 0 eV": 1.26, "−0.3 to 0 eV": 1.04, "0 to 0.3 eV": 0.44, "0 to 1.5 eV": 0.33}, "shares_at_the_fermi_level_percent": {"Pd 4d": 49, "Rh 4d": 29, "Sn 5p": 7, "Sn 5s": 6, "the rest": 9}, "states_at_the_fermi_level_per_eV_per_atom_of_its_element": {"Rh 4d": 1.72, "Pd 4d": 0.58, "Sn 5s": 0.17, "Sn 5p": 0.22}}, "structure": {"cell": {"a": 5.669, "b": 11.343, "c": 3.948}, "sites": [["Rh", "2a", 0, 0, 0], ["Pd", "2c", 0, 0.5, 0], ["Pd", "4g", 0.0096, 0.251, 0], ["Pd", "4h", 0.2464, 0.6259, 0.5], ["Sn", "4h", 0.2409, 0.878, 0.5]], "relaxed_in": "r²SCAN", "starting_structure": "a calculated one from the Alexandria database"}, "ground_state": {"method": "r²SCAN", "program": "our DFT code", "energy_above_hull_meV_per_atom": 43, "magnetic_order": "none"}, "notes_on_the_results": {"notes": ["Within 1.5 eV of the Fermi level the density of states, per eV and atom and averaged over about 0.1 eV, is highest (1.87) at the lower end of that range. Within 1.5 eV of the Fermi level it is lowest (0.074) at +0.45 eV."]}, "run_times": {"this_property": ["Our DFT code, r²SCAN single point with density of states (16 atoms, 162 k-points, 1,224-point k-mesh for the density of states): 37 s on 16 vCPUs (AMD EPYC)."]}}